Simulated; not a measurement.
{"series": "Wet etching of HfF₃–NHHf(OH)₃, with 3 further water molecules", "what_changes": "the etchant", "about": "These values are gathered from the members' own records, and the series may have further members that aren't given here. A pair of members is compared in the methods that have both. The methods disagree on it if two put it in opposite orders, each by more than any stated margin, and it's otherwise too close to tell if one is within that margin. Signs are counted likewise. A percentage is null where the mean size is within the margin. Agreement between methods doesn't show that they're right.", "quantities": [{"quantity": "the free-energy barrier at 25 °C, in kJ/mol, as the largest rise from the separate reactants, their complex or an intermediate", "methods_and_checks": ["Each cluster is a free molecule, whose name gives the bond that breaks after a dash, or as atoms 1 and 2 of its SMILES, and one step's rate isn't a film's etch rate. The functionals' values are def2-TZVPD single points by PySCF 2.15.1, in SMD water unless another continuum is named, on B3LYP-D4's structures, which a learned potential proposed, and with B3LYP-D4's vibrations. Any CCSD(T) is Psi4 1.11's DLPNO, with MP2's correction to the basis limit and ωB97M-V's solvation. The separate reactants are the cluster alone, and the etchant with its waters, each at 1 mol/L but for water, which is pure. Every method's barrier is along the path whose top is the lowest found by ωB97M-V, though it may start from a minimum beside that path, and every method's highest free energy is on that same path, which needn't be the lowest by the other methods. These calculations missed their check against measurements. ωB97M-V's barriers are 13 kJ/mol (17%) off on average for molecules in water, and order 49 of 53 clearly different pairs rightly, but its differences are about as far off as the measured ones are large. Against films' etch rates it's 27 kJ/mol (30%) off for Si, Ge and their compounds, and 44 (54%) too low for metals' oxides. It orders only 24 of 35 clear pairs of films rightly, and wrongly makes nitride faster than silica in dilute HF, and Ge slower than Si in H₂O₂.", "A metal starts with at most four neighbours here, fewer than it has in many solids, and so may react far more easily than its film. Its levels include its uptake of water, which is taken to be fast, so they aren't like for like with a nonmetal's. It can take up only the case's own few waters, which it shares with any second metal, so it may still have too few.", {"for": ["OH⁻", "H₃O⁺ (hydrolysis)"], "about": "Water's own path also runs in such a bath, so a barrier above water's doesn't mean that this etchant slows the step."}, {"for": ["HF with H₃O⁺", "HCl"], "about": "The etchant's parts start together, and the cost of bringing them together from a dilute bath is left out."}], "members": [{"member": "water", "note": "Hydrolysis.", "ωB97M-V": 60.2, "PBE0-D3(BJ)": 56.1, "r²SCAN-D4": 57.2, "LC-ωPBE-D3(BJ)": 65.3, "ωB97M-V in C-PCM": 72.5}, {"member": "OH⁻", "note": "Hydrolysis.", "ωB97M-V": 85.2, "PBE0-D3(BJ)": 79.9, "r²SCAN-D4": 78.7, "LC-ωPBE-D3(BJ)": 90.7, "ωB97M-V in C-PCM": 101.9}, {"member": "H₃O⁺ (hydrolysis)", "note": "Hydrolysis.", "ωB97M-V": 74.3, "PBE0-D3(BJ)": 70.1, "r²SCAN-D4": 70.2, "LC-ωPBE-D3(BJ)": 77.2, "ωB97M-V in C-PCM": 83.6}, {"member": "HF", "note": "Binding first.", "ωB97M-V": 69.9, "PBE0-D3(BJ)": 63.9, "r²SCAN-D4": 64.4, "LC-ωPBE-D3(BJ)": 72.9, "ωB97M-V in C-PCM": 81.5}, {"member": "F⁻", "note": "Binding first.", "ωB97M-V": 97.0, "PBE0-D3(BJ)": 91.5, "r²SCAN-D4": 87.6, "LC-ωPBE-D3(BJ)": 102.2, "ωB97M-V in C-PCM": 114.9}, {"member": "HF₂⁻", "note": "Binding first.", "ωB97M-V": 66.3, "PBE0-D3(BJ)": 71.0, "r²SCAN-D4": 63.7, "LC-ωPBE-D3(BJ)": 72.3, "ωB97M-V in C-PCM": 69.5}, {"member": "HF with H₃O⁺", "note": "Binding first. Its zero leaves out the coming together of HF and H₃O⁺ from a dilute bath, whose free energy is +21 kJ/mol by ωB97M-V at 1 mol/L, from three waters round each.", "ωB97M-V": 48.7, "PBE0-D3(BJ)": 54.6, "r²SCAN-D4": 45.7, "LC-ωPBE-D3(BJ)": 56.0, "ωB97M-V in C-PCM": 40.1}, {"member": "H₃PO₄", "note": "Binding first.", "ωB97M-V": 67.4, "PBE0-D3(BJ)": 63.9, "r²SCAN-D4": 60.8, "LC-ωPBE-D3(BJ)": 72.2, "ωB97M-V in C-PCM": 60.9}, {"member": "HCl", "note": "Binding first. Its zero leaves out the coming together of Cl⁻ and H₃O⁺ from a dilute bath, whose free energy is +22 kJ/mol by ωB97M-V at 1 mol/L, from three waters round each.", "ωB97M-V": 66.5, "PBE0-D3(BJ)": 60.6, "r²SCAN-D4": 61.9, "LC-ωPBE-D3(BJ)": 70.3, "ωB97M-V in C-PCM": 76.1}, {"member": "H₂O₂, keeping its O–O bond", "note": "Binding first.", "ωB97M-V": 73.0, "PBE0-D3(BJ)": 62.9, "r²SCAN-D4": 64.1, "LC-ωPBE-D3(BJ)": 73.7, "ωB97M-V in C-PCM": 79.0}], "agreement": {"margin": 4.0, "all methods": {"on_each_member's_sign": {"agree": 10, "disagree": 0}, "on_each_pair's_order": {"agree": 28, "disagree": 4, "too_close_to_tell": 13}}, "PBE0-D3(BJ) against ωB97M-V": {"on_each_member's_sign": {"agree": 10, "disagree": 0}, "on_each_pair's_order": {"agree": 32, "disagree": 1, "too_close_to_tell": 12}, "mean_difference": -3.4, "mean_absolute_difference_as_percent_of_the_mean_size": 7.8, "mean_absolute_difference_in_changes_between_members_as_percent_of_their_mean_size": 35.2}, "r²SCAN-D4 against ωB97M-V": {"on_each_member's_sign": {"agree": 10, "disagree": 0}, "on_each_pair's_order": {"agree": 33, "disagree": 0, "too_close_to_tell": 12}, "mean_difference": -5.42, "mean_absolute_difference_as_percent_of_the_mean_size": 7.6, "mean_absolute_difference_in_changes_between_members_as_percent_of_their_mean_size": 19.1}, "LC-ωPBE-D3(BJ) against ωB97M-V": {"on_each_member's_sign": {"agree": 10, "disagree": 0}, "on_each_pair's_order": {"agree": 34, "disagree": 0, "too_close_to_tell": 11}, "mean_difference": 4.43, "mean_absolute_difference_as_percent_of_the_mean_size": 6.3, "mean_absolute_difference_in_changes_between_members_as_percent_of_their_mean_size": 14.6}, "ωB97M-V in C-PCM against ωB97M-V": {"on_each_member's_sign": {"agree": 10, "disagree": 0}, "on_each_pair's_order": {"agree": 32, "disagree": 1, "too_close_to_tell": 12}, "mean_difference": 7.15, "mean_absolute_difference_as_percent_of_the_mean_size": 14.4, "mean_absolute_difference_in_changes_between_members_as_percent_of_their_mean_size": 69.0}}}, {"quantity": "the path's highest free energy above the separate reactants at 25 °C, in kJ/mol", "methods_and_checks": ["Each cluster is a free molecule, whose name gives the bond that breaks after a dash, or as atoms 1 and 2 of its SMILES, and one step's rate isn't a film's etch rate. The functionals' values are def2-TZVPD single points by PySCF 2.15.1, in SMD water unless another continuum is named, on B3LYP-D4's structures, which a learned potential proposed, and with B3LYP-D4's vibrations. Any CCSD(T) is Psi4 1.11's DLPNO, with MP2's correction to the basis limit and ωB97M-V's solvation. The separate reactants are the cluster alone, and the etchant with its waters, each at 1 mol/L but for water, which is pure. Every method's barrier is along the path whose top is the lowest found by ωB97M-V, though it may start from a minimum beside that path, and every method's highest free energy is on that same path, which needn't be the lowest by the other methods. These calculations missed their check against measurements. ωB97M-V's barriers are 13 kJ/mol (17%) off on average for molecules in water, and order 49 of 53 clearly different pairs rightly, but its differences are about as far off as the measured ones are large. Against films' etch rates it's 27 kJ/mol (30%) off for Si, Ge and their compounds, and 44 (54%) too low for metals' oxides. It orders only 24 of 35 clear pairs of films rightly, and wrongly makes nitride faster than silica in dilute HF, and Ge slower than Si in H₂O₂.", "A metal starts with at most four neighbours here, fewer than it has in many solids, and so may react far more easily than its film. Its levels include its uptake of water, which is taken to be fast, so they aren't like for like with a nonmetal's. It can take up only the case's own few waters, which it shares with any second metal, so it may still have too few.", {"for": ["OH⁻", "H₃O⁺ (hydrolysis)"], "about": "Water's own path also runs in such a bath, so a barrier above water's doesn't mean that this etchant slows the step."}, {"for": ["HF with H₃O⁺", "HCl"], "about": "The etchant's parts start together, and the cost of bringing them together from a dilute bath is left out."}], "members": [{"member": "water", "ωB97M-V": -144.3, "PBE0-D3(BJ)": -117.4, "r²SCAN-D4": -138.2, "LC-ωPBE-D3(BJ)": -140.1, "ωB97M-V in C-PCM": -181.5}, {"member": "OH⁻", "ωB97M-V": -175.4, "PBE0-D3(BJ)": -144.9, "r²SCAN-D4": -167.1, "LC-ωPBE-D3(BJ)": -166.5, "ωB97M-V in C-PCM": -228.8}, {"member": "H₃O⁺ (hydrolysis)", "ωB97M-V": -143.4, "PBE0-D3(BJ)": -115.5, "r²SCAN-D4": -134.3, "LC-ωPBE-D3(BJ)": -139.8, "ωB97M-V in C-PCM": -179.0}, {"member": "HF", "ωB97M-V": -147.6, "PBE0-D3(BJ)": -118.0, "r²SCAN-D4": -139.5, "LC-ωPBE-D3(BJ)": -147.9, "ωB97M-V in C-PCM": -176.4}, {"member": "F⁻", "ωB97M-V": -143.2, "PBE0-D3(BJ)": -114.6, "r²SCAN-D4": -142.1, "LC-ωPBE-D3(BJ)": -133.1, "ωB97M-V in C-PCM": -194.5}, {"member": "HF₂⁻", "ωB97M-V": -133.9, "PBE0-D3(BJ)": -111.9, "r²SCAN-D4": -135.8, "LC-ωPBE-D3(BJ)": -135.0, "ωB97M-V in C-PCM": -179.3}, {"member": "HF with H₃O⁺", "ωB97M-V": -204.5, "PBE0-D3(BJ)": -162.9, "r²SCAN-D4": -186.3, "LC-ωPBE-D3(BJ)": -199.2, "ωB97M-V in C-PCM": -239.4}, {"member": "H₃PO₄", "ωB97M-V": -168.5, "PBE0-D3(BJ)": -147.9, "r²SCAN-D4": -164.8, "LC-ωPBE-D3(BJ)": -171.6, "ωB97M-V in C-PCM": -200.7}, {"member": "HCl", "ωB97M-V": -160.5, "PBE0-D3(BJ)": -128.9, "r²SCAN-D4": -145.1, "LC-ωPBE-D3(BJ)": -155.3, "ωB97M-V in C-PCM": -203.6}, {"member": "H₂O₂, keeping its O–O bond", "ωB97M-V": -141.0, "PBE0-D3(BJ)": -116.7, "r²SCAN-D4": -147.1, "LC-ωPBE-D3(BJ)": -134.8, "ωB97M-V in C-PCM": -183.6}], "agreement": {"margin": 4.0, "all methods": {"on_each_member's_sign": {"agree": 10, "disagree": 0}, "on_each_pair's_order": {"agree": 26, "disagree": 9, "too_close_to_tell": 10}}, "PBE0-D3(BJ) against ωB97M-V": {"on_each_member's_sign": {"agree": 10, "disagree": 0}, "on_each_pair's_order": {"agree": 32, "disagree": 0, "too_close_to_tell": 13}, "mean_difference": 28.4, "mean_absolute_difference_as_percent_of_the_mean_size": 18.2, "mean_absolute_difference_in_changes_between_members_as_percent_of_their_mean_size": 28.0}, "r²SCAN-D4 against ωB97M-V": {"on_each_member's_sign": {"agree": 10, "disagree": 0}, "on_each_pair's_order": {"agree": 30, "disagree": 1, "too_close_to_tell": 14}, "mean_difference": 6.2, "mean_absolute_difference_as_percent_of_the_mean_size": 5.0, "mean_absolute_difference_in_changes_between_members_as_percent_of_their_mean_size": 37.4}, "LC-ωPBE-D3(BJ) against ωB97M-V": {"on_each_member's_sign": {"agree": 10, "disagree": 0}, "on_each_pair's_order": {"agree": 35, "disagree": 1, "too_close_to_tell": 9}, "mean_difference": 3.9, "mean_absolute_difference_as_percent_of_the_mean_size": 3.1, "mean_absolute_difference_in_changes_between_members_as_percent_of_their_mean_size": 21.5}, "ωB97M-V in C-PCM against ωB97M-V": {"on_each_member's_sign": {"agree": 10, "disagree": 0}, "on_each_pair's_order": {"agree": 31, "disagree": 2, "too_close_to_tell": 12}, "mean_difference": -40.5, "mean_absolute_difference_as_percent_of_the_mean_size": 25.9, "mean_absolute_difference_in_changes_between_members_as_percent_of_their_mean_size": 41.2}}}, {"quantity": "the free energy of the whole reaction with the neutral reagent, between separate molecules with no explicit water at 25 °C, in kJ/mol", "methods_and_checks": ["Each cluster is a free molecule, whose name gives the bond that breaks after a dash, or as atoms 1 and 2 of its SMILES, and one step's rate isn't a film's etch rate. The functionals' values are def2-TZVPD single points by PySCF 2.15.1, in SMD water unless another continuum is named, on B3LYP-D4's structures, which a learned potential proposed, and with B3LYP-D4's vibrations. Any CCSD(T) is Psi4 1.11's DLPNO, with MP2's correction to the basis limit and ωB97M-V's solvation. The separate reactants are the cluster alone, and the etchant with its waters, each at 1 mol/L but for water, which is pure.", "Against eight measured equilibria, ωB97M-V's net reactions are 28 kJ/mol (109%) too favourable for the four in which HF replaces a borate's OH, and 6 (47%) off on average for the rest.", {"for": ["HF"], "about": "Against the NBS tables (Wagman et al., J. Phys. Chem. Ref. Data 11, Suppl. 2, 1982), ωB97M-V in SMD hydrates a lone HF 14 kJ/mol (43%) too weakly, and a water 4 kJ/mol (16%) too strongly, which by itself makes the side with HF too high."}], "members": [{"member": "water", "ωB97M-V": -58.1, "PBE0-D3(BJ)": -54.1, "r²SCAN-D4": -57.2, "LC-ωPBE-D3(BJ)": -59.4, "CCSD(T)": -55.1, "ωB97M-V in C-PCM": -58.6}, {"member": "HF", "ωB97M-V": -99.7, "PBE0-D3(BJ)": -94.6, "r²SCAN-D4": -101.2, "LC-ωPBE-D3(BJ)": -103.4, "CCSD(T)": -96.3, "ωB97M-V in C-PCM": -91.0}, {"member": "H₃PO₄", "ωB97M-V": -66.7, "PBE0-D3(BJ)": -63.0, "r²SCAN-D4": -63.0, "LC-ωPBE-D3(BJ)": -71.2, "CCSD(T)": -66.2, "ωB97M-V in C-PCM": -53.9}, {"member": "HCl", "ωB97M-V": -71.5, "PBE0-D3(BJ)": -71.5, "r²SCAN-D4": -73.0, "LC-ωPBE-D3(BJ)": -70.9, "CCSD(T)": -68.2, "ωB97M-V in C-PCM": -71.3}, {"member": "H₂O₂, keeping its O–O bond", "ωB97M-V": -57.0, "PBE0-D3(BJ)": -50.4, "r²SCAN-D4": -61.7, "LC-ωPBE-D3(BJ)": -54.0, "CCSD(T)": -59.7, "ωB97M-V in C-PCM": -59.2}], "agreement": {"margin": 4.0, "all methods": {"on_each_member's_sign": {"agree": 5, "disagree": 0}, "on_each_pair's_order": {"agree": 6, "disagree": 3, "too_close_to_tell": 1}}, "PBE0-D3(BJ) against ωB97M-V": {"on_each_member's_sign": {"agree": 5, "disagree": 0}, "on_each_pair's_order": {"agree": 9, "disagree": 0, "too_close_to_tell": 1}, "mean_difference": 3.88, "mean_absolute_difference_as_percent_of_the_mean_size": 5.5, "mean_absolute_difference_in_changes_between_members_as_percent_of_their_mean_size": 14.8}, "r²SCAN-D4 against ωB97M-V": {"on_each_member's_sign": {"agree": 5, "disagree": 0}, "on_each_pair's_order": {"agree": 8, "disagree": 0, "too_close_to_tell": 2}, "mean_difference": -0.62, "mean_absolute_difference_as_percent_of_the_mean_size": 3.5, "mean_absolute_difference_in_changes_between_members_as_percent_of_their_mean_size": 19.4}, "LC-ωPBE-D3(BJ) against ωB97M-V": {"on_each_member's_sign": {"agree": 5, "disagree": 0}, "on_each_pair's_order": {"agree": 8, "disagree": 0, "too_close_to_tell": 2}, "mean_difference": -1.18, "mean_absolute_difference_as_percent_of_the_mean_size": 3.7, "mean_absolute_difference_in_changes_between_members_as_percent_of_their_mean_size": 19.5}, "CCSD(T) against ωB97M-V": {"on_each_member's_sign": {"agree": 5, "disagree": 0}, "on_each_pair's_order": {"agree": 8, "disagree": 0, "too_close_to_tell": 2}, "mean_difference": 1.5, "mean_absolute_difference_as_percent_of_the_mean_size": 3.7, "mean_absolute_difference_in_changes_between_members_as_percent_of_their_mean_size": 15.2}, "ωB97M-V in C-PCM against ωB97M-V": {"on_each_member's_sign": {"agree": 5, "disagree": 0}, "on_each_pair's_order": {"agree": 7, "disagree": 2, "too_close_to_tell": 1}, "mean_difference": 3.8, "mean_absolute_difference_as_percent_of_the_mean_size": 6.9, "mean_absolute_difference_in_changes_between_members_as_percent_of_their_mean_size": 39.7}}}]}